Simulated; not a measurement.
{"formula": "Ca2ScHfBi4", "space_group": "P2/m", "property": "Bader charges", "method": {"name": "r²SCAN+rVV10, with Bader's analysis of the density", "program": "our DFT code", "known_error": "In our tests on over 100 crystals, our DFT code's and VASP's mean charges of an element differed by 0.01 e in the median, and by about 0.3 e at most, in perchlorates, where our DFT code's match a calculation with all the electrons."}, "notes": ["A Bader charge is not an oxidation state: in a salt it's usually smaller, and in an alloy it also counts how the atoms share the space.", "Our own script averages the atoms' charges, and gives any maximum of the density on a bond between two like atoms of a non-metal or metalloid to those atoms.", "Electrons between the atoms, as in an electride, count as an atom's unless the density has a maximum there.", "The values leave out spin–orbit coupling."], "structure": {"cell": {"a": 7.441, "b": 4.295, "c": 7.818, "beta": 108.43}, "sites": [["Ca", "1a", 0, 0, 0], ["Ca", "1e", 0.5, 0.5, 0], ["Sc", "1f", 0, 0.5, 0.5], ["Hf", "1g", 0.5, 0, 0.5], ["Bi", "2m", 0.2444, 0, 0.7263], ["Bi", "2n", 0.2601, 0.5, 0.2742]], "relaxed_in": "r²SCAN+rVV10", "starting_structure": "a calculated one from the Alexandria database"}, "values": {"mean_charges_e": {"Ca": 1.39, "Sc": 1.54, "Hf": 1.57, "Bi": -1.47}, "mean_basin_volumes_Å3": {"Ca": 15.2, "Sc": 12.9, "Hf": 17.3, "Bi": 44.1}}, "ground_state": {"method": "r²SCAN+rVV10", "program": "our DFT code", "energy_above_hull_meV_per_atom": 10, "magnetic_order": "none"}, "run_times": {"this_property": ["Our DFT code, r²SCAN+rVV10 single point with Bader charges (8 atoms, 384 k-points): 19 s on 16 vCPUs (AMD EPYC)."]}}